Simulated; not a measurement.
{"formula": "C12H12Br2CdN2O2", "space_group": "P-1", "property": "dielectric response", "method": {"name": "r²SCAN perturbation theory for the field, and r²SCAN+rVV10 finite displacements for the vibrations, at 0 K", "program": "dft"}, "notes": ["Harmonic stretches of bonds to H lie several per cent above the real ones.", "Any group that turns in the real crystal, and would add to the static permittivity, is held here in one orientation.", "The indices and the reflectance, at normal incidence, hold well below the gap and above the vibrations, and the polarisability is by Clausius and Mossotti's relation. A single permittivity is a mean over directions, and the single index and the reflectance follow from the mean electronic permittivity. The principal indices are listed lowest first, and the birefringence is their spread.", "Tensors have x along a and y in the plane of a and b, and a Born tensor is that of the atom at its site's listed position, with a row for each direction of the field. An element's sites are numbered in the structure's order.", "The listed frequencies are harmonic, at Γ and transverse, with each degenerate set given once. Stability away from Γ wasn't calculated.", "The remaining notes are on the crystal's structure and ground state.", "The gap in r²SCAN+rVV10 is typically 20 to 30% too narrow, by our tests."], "values": {"static_permittivity": 4.81, "electronic_permittivity": 3.34, "ionic_permittivity": 1.47, "refractive_index": 1.83, "principal_refractive_indices": [1.671, 1.792, 2.005], "birefringence": 0.334, "reflectance_below_the_gap": 0.086, "electronic_polarisability_Å3_per_formula_unit": 32.8, "static_permittivity_tensor": [[4.54, -0.13, -0.74], [-0.13, 4.32, -0.07], [-0.74, -0.07, 5.56]], "electronic_permittivity_tensor": [[3.08, -0.11, -0.43], [-0.11, 3.43, 0.37], [-0.43, 0.37, 3.52]], "born_charges_e": [{"site": "N", "mean": -1.17, "tensor": [[-0.76, 0.03, 0.41], [-0.03, -1.02, 0.05], [0.32, -0.03, -1.74]]}, {"site": "H1", "mean": 0.05, "tensor": [[0.13, 0.02, 0], [-0.08, 0.07, -0.07], [-0.08, -0.13, -0.06]]}, {"site": "H2", "mean": 0.15, "tensor": [[0.18, 0.01, -0.02], [0, 0.1, 0], [0.01, -0.03, 0.18]]}, {"site": "H3", "mean": 0.02, "tensor": [[0, 0.03, -0.07], [0.15, 0, 0.07], [-0.04, 0.01, 0.06]]}, {"site": "H4", "mean": 0.02, "tensor": [[0, -0.03, 0], [-0.12, -0.01, -0.05], [0, 0, 0.08]]}, {"site": "H5", "mean": 0.0, "tensor": [[-0.13, 0.06, -0.02], [0.06, 0.01, 0.01], [0.09, -0.14, 0.13]]}, {"site": "H6", "mean": 0.13, "tensor": [[0.15, -0.05, 0.03], [-0.07, 0.07, -0.06], [0.01, -0.01, 0.17]]}, {"site": "Cd", "mean": 2.46, "tensor": [[2.86, 0.14, -0.37], [0, 1.94, 0.12], [0, -0.27, 2.58]]}, {"site": "C1", "mean": 0.53, "tensor": [[0.39, -0.09, 0.02], [-0.29, 0.9, 0.41], [-0.04, 0.22, 0.3]]}, {"site": "C2", "mean": 0.23, "tensor": [[0.22, -0.09, -0.05], [0.04, 0.33, 0.14], [0.12, 0.19, 0.13]]}, {"site": "C3", "mean": 1.47, "tensor": [[0.56, -0.17, -0.56], [0, 2.07, -0.11], [-0.79, 0.33, 1.77]]}, {"site": "C4", "mean": -0.05, "tensor": [[-0.02, -0.08, -0.01], [0.02, -0.16, -0.15], [0.01, 0.04, 0.04]]}, {"site": "C5", "mean": -0.19, "tensor": [[-0.08, 0.17, 0.06], [0.16, -0.32, -0.25], [0.04, -0.25, -0.18]]}, {"site": "C6", "mean": -0.07, "tensor": [[-0.14, 0.12, -0.03], [0.01, 0.08, 0.23], [0.01, -0.06, -0.16]]}, {"site": "O", "mean": -1.2, "tensor": [[-0.46, 0, 0.32], [0.15, -2.07, -0.02], [0.41, 0.21, -1.06]]}, {"site": "Br", "mean": -1.15, "tensor": [[-1.47, 0, 0.12], [0.01, -1.01, -0.27], [-0.05, -0.22, -0.96]]}], "infrared_active_frequencies_cm-1": [58, 73, 89, 101, 115, 126, 141, 161, 168, 188, 263, 405, 425, 478, 520, 699, 760, 846, 884, 923, 951, 994, 1003, 1013, 1042, 1111, 1111, 1147, 1214, 1257, 1269, 1344, 1369, 1393, 1435, 1474, 1513, 1537, 1636, 3045, 3052, 3089, 3111, 3174, 3199], "permittivity_that_each_adds": [0.02, 0.33, 0.32, 0.03, 0.06, 0.26, 0.05, 0.13, 0.03, 0.01, 0.05, 0.02, 0.0, 0.0, 0.0, 0.01, 0.0, 0.0, 0.01, 0.0, 0.02, 0.0, 0.0, 0.0, 0.0, 0.01, 0.01, 0.0, 0.0, 0.0, 0.01, 0.01, 0.0, 0.01, 0.0, 0.0, 0.0, 0.0, 0.02, 0.0, 0.0, 0.0, 0.0, 0.0, 0.0], "other_optical_frequencies_cm-1": [64, 77, 86, 123, 133, 139, 163, 177, 187, 218, 259, 359, 500, 642, 687, 736, 761, 779, 842, 875, 932, 948, 997, 1002, 1012, 1112, 1114, 1210, 1216, 1259, 1273, 1339, 1356, 1390, 1470, 1512, 1588, 1646, 1648, 3045, 3051, 3090, 3110, 3175, 3200], "highest_polar_longitudinal_frequency_cm-1": 3199}, "structure": {"cell": {"a": 4.011, "b": 7.966, "c": 9.972, "alpha": 83.56, "beta": 83.28, "gamma": 84.32}, "sites": [["N", "2i", 0.0224, 0.2136, 0.7972], ["H", "2i", 0.0359, 0.6003, 0.0653], ["H", "2i", 0.0717, 0.909, 0.6873], ["H", "2i", 0.1689, 0.4154, 0.332], ["H", "2i", 0.1951, 0.5907, 0.7535], ["H", "2i", 0.3896, 0.6125, 0.1505], ["H", "2i", 0.3374, 0.7063, 0.5263], ["Cd", "1a", 0, 0, 0], ["C", "2i", 0.0242, 0.508, 0.7216], ["C", "2i", 0.1151, 0.6182, 0.1634], ["C", "2i", 0.1921, 0.2382, 0.6802], ["C", "2i", 0.264, 0.9472, 0.6072], ["C", "2i", 0.3555, 0.1132, 0.5914], ["C", "2i", 0.409, 0.8349, 0.5164], ["O", "2i", 0.2161, 0.4004, 0.6263], ["Br", "2i", 0.4208, 0.188, 0.1024]], "relaxed_in": "r²SCAN+rVV10", "starting_structure": "a measured one from the Crystallography Open Database"}, "ground_state": {"method": "r²SCAN+rVV10", "program": "dft", "energy_above_hull_meV_per_atom": 217, "magnetic_order": "none"}, "notes_on_the_results": {"notes": ["Light that passes straight through the layers has indices of 1.679 and 1.953, which differ by 0.274.", "For a field straight across the layers the static permittivity is 4.35. Of the 1.47 that the ions add to the mean permittivity, 0.33 comes from the vibration at 73 cm⁻¹ (kinetic energy 41% Cd, 27% Br and 21% C), 0.32 from that at 89 cm⁻¹ (48% Cd, 26% C and 17% Br) and 0.26 from that at 126 cm⁻¹ (47% Br, 28% Cd and 15% C). The polar vibrations' mean frequency, weighted by what each adds and taken over inverse squares, is 102 cm⁻¹.", "The lowest optical vibration's kinetic energy is 30% O, 27% C, 23% Cd and 16% Br, and the highest one's 92% H.", "The structure's symmetry forbids piezoelectricity."], "on_the_method": {"known_error": "In our tests against measurements, in r²SCAN, electronic permittivities of main-group and closed-shell compounds were typically 4% too high (65 crystals), and static ones under 20 were 4% off (85, mostly measured at room temperature), but no tested crystal was molecular or hydrogen-bonded."}}, "run_times": {"this_property": ["r²SCAN+rVV10 finite-difference Γ-point phonons with their ground state (31 atoms, 56 k-points): 12 min on 16 vCPUs (Intel Xeon).", "r²SCAN DFPT permittivity and Born charges with their ground state (31 atoms, 56 k-points, further k-points of its own for the field's response): 19 s on 16 vCPUs (AMD EPYC).", "Together these used 3.2 vCPU-hours."]}}